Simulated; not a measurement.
{"formula": "SrPb3Br8", "space_group": "R-3m", "property": "effective masses", "method": {"name": "r²SCAN+rVV10 without spin–orbit coupling or phonons, as the bare bands' conductivity masses, averaged over each edge's carriers at 300 K", "program": "The DFT code and BoltzTraP2 26.3.1", "known_error": "Without spin–orbit coupling, masses in compounds of Tl, Pb, Bi, Po or At can be far off, and in our tests on two lead chalcogenides were about four times the measured ones or more."}, "notes": ["A carrier's mass is the harmonic mean over directions.", "The distance to the next band is the least at one k-point, among the states within 0.1 eV of the edge.", "Spin–orbit coupling on its heavy atoms can change the masses markedly.", "Values are capped at 50 mₑ. A heavier mass is only rough, and the interpolation's noise can make it far too light.", "Coordinates of k are in the reciprocal axes of the conventional cell.", "The remaining notes are on the crystal's structure and ground state.", "Without spin–orbit coupling, the gap in r²SCAN+rVV10 of a halide of Tl or Pb is typically about 10% too narrow.", "With spin–orbit coupling a gap in r²SCAN+rVV10 is usually too narrow, so it needn't be nearer the real one than the gap without."], "caution": "Some of these results are doubtful; see the notes after them.", "values": {"electron_mass_mₑ": 0.72, "electron_masses_by_direction_mₑ": {"in the ab plane": 0.48, "along c": "over 50"}, "electron_density_of_states_mass_mₑ": 2.0, "effective_density_of_conduction_states_at_300_K_per_cm3": 6.9e+19, "conduction_bottom_at": "Γ", "distance_to_the_next_conduction_band_eV": 0.52, "hole_mass_mₑ": 1.4, "hole_masses_by_direction_mₑ": {"in the ab plane": 1.2, "along c": 1.8}, "hole_density_of_states_mass_mₑ": 3.4, "effective_density_of_valence_states_at_300_K_per_cm3": 1.6e+20, "valence_top_at": "zone-boundary point k = (0, 0.5, 1)", "distance_to_the_next_valence_band_eV": 0.09}, "structure": {"cell": {"a": 8.973, "c": 18.264}, "sites": [["Sr", "3a", 0, 0, 0], ["Pb", "9e", 0.5, 0, 0], ["Br", "6c", 0, 0, 0.2447], ["Br", "18h", 0.1662, 0.8338, 0.5794]], "relaxed_in": "r²SCAN+rVV10", "starting_structure": "a calculated one from the Alexandria database"}, "ground_state": {"method": "r²SCAN+rVV10", "program": "dft", "energy_above_hull_meV_per_atom": 42, "magnetic_order": "none"}, "notes_on_the_results": {"notes": ["Electrons, whose edge lies at Γ: 0.48 mₑ in the ab plane and 150 along c, with a harmonic mean of 0.72. Their density-of-states mass, with all bands and valleys, is 1.96 mₑ. At the edge's own wavevector, the next band lies 0.58 eV higher. Among the states within 0.1 eV of the edge, that vertical distance falls to about 0.52 eV.", "HSE06 puts the conduction bottom at zone-boundary point k = (0, 0, 1.5), so the electrons' masses may differ from these."]}, "run_times": {"this_property": ["r²SCAN+rVV10 single point with band energies, 5 runs (12 atoms, 3×3×3 k-mesh): from 7 s (bands at 26 k-points) to 19 s (bands at 320 k-points) on 16 vCPUs (AMD EPYC), summing to 64 s.", "BoltzTraP2, band interpolation and Boltzmann transport (12 atoms, 4 bands, 411 irreducible k-points): 3 s on 4 vCPUs (AMD EPYC).", "Together these used 17 vCPU-minutes."]}}